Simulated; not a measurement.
{"material": "VN on diamond(111)", "family": "contacts to diamond", "design": {"semiconductor": "diamond", "face": "(111)", "contact": "VN", "termination": null}, "name": "VN on diamond(111)", "semiconductor": "diamond", "semiconductor_face": "(111)", "contact": "VN", "contact_structure": "rock salt", "contact_space_group": "Fm-3m", "spin": "none, so any magnetic order is left out", "terminating_element": null, "segregated_element": null, "method": "Periodic cells of alternating semiconductor and contact, each with two interfaces and its own orientation of the contact, which takes the strain. The learned potential PET-MAD chose each cell's endings and arrangement. Our DFT code then relaxed all but the semiconductor's middle in r²SCAN (PAW, 480 eV). A barrier joins r²SCAN's Fermi level to the bulk's HSE06 band edges through the electrostatic potential in that middle, with spin–orbit coupling in the valence edge. It and the interface energy are means of the cell's two interfaces. The interface energy is against the bulk semiconductor and the strained contact, whose strain energy is the learned potential's, at the chemical potentials given, which are in the middle of any range that is left free, and against the pure element for any added atoms. That with no reservoir has each cell at the potentials that favour it least, of those that the two crystals allow. A relaxation has settled once its forces are under 0.12 eV/Å and the next step promises under 0.03 eV, or once they are under 0.35 eV/Å and two steps have gained under 0.03 eV.", "check_against_measurements": {"summary": "This method failed its comparison with measurements on such contacts. Against published hole barriers of 38 contacts on bare or terminated diamond, it was 0.62 eV off (root mean square), and 0.31 eV too high on average. The difference between two contacts or terminations was 0.66 eV off, which ties with the 0.67 eV of predicting none. Compounds and interface energies are unchecked. That comparison came before terminated faces were made to keep their order, and a rerun of most of those cases was no better. The calculated gap is 5.30 eV, against a measured 5.47 (as quoted by Baumann and Nemanich, Journal of Applied Physics 83, 2072, 1998). So these values are this method's, and aren't known to be a real contact's.", "properties": {}}, "notes": ["every interface is clean and at 0 K; the search lets the outer 3 to 4 Å of each crystal mix, which for a reactive metal can take up most or all of the contact, as that may be only 11 Å thick", "the search is short and can miss the lowest arrangement, and the barriers have no image lowering or band bending", "the k-mesh is shifted to leave out the zone's centre, so states at a band's very edge aren't sampled; a negative barrier means that the Fermi level lies in the band, and its size is rough", "VASP supplied the band edges' small steps from the k-mesh to the true extrema, and the spin–orbit shift"], "caution": "Some of these results are doubtful; see the notes after them.", "electron_barrier_eV": 4.29, "hole_barrier_eV": 1.0, "hse06_band_gap_eV": 5.3, "interface_energy_J_per_m2": 3.17, "interface_energy_with_no_reservoir_J_per_m2": 4.34, "values_are": "means over the cells", "cells_without_a_result": 0, "barrier_standard_error_eV": 0.08, "barrier_standard_error_is": "from the 0.14 eV by which such a contact's cells usually scatter", "chemical_potentials_against_the_elements_eV": {"C": 0.0, "V": -1.15, "N": -1.15}, "cells": [{"contact_face": "(111)", "contact_strains_percent": [0.3, 0.3], "area_angstrom2": 22.0, "formula": "C72N15V18", "electron_barrier_eV": 4.27, "hole_barrier_eV": 1.03, "interface_energy_J_per_m2": 3.0, "k_mesh": [6, 6, 1], "largest_force_eV_per_angstrom": 0.318, "relaxation_settled": true, "thickest_mixed_layer_angstrom": 0.0, "contact_atoms": 33, "contact_atoms_over_3.6_angstrom_from_the_semiconductors": 21, "structure_from_the_learned_potential": {"lattice_angstrom": [[5.035, 0.0, 0.0], [-2.518, 4.361, 0.0], [0.455, 0.783, 32.357]], "species": ["V", "V", "V", "N", "N", "N", "V", "V", "V", "C", "C", "C", "C", "C", "C", "C", "C", "C", "C", "C", "C", "C", "C", "C", "C", "C", "C", "C", "C", "C", "C", "C", "C", "C", "C", "C", "C", "C", "C", "C", "C", "C", "C", "C", "C", "C", "C", "C", "C", "C", "C", "C", "C", "C", "C", "C", "C", "C", "C", "C", "C", "C", "C", "C", "C", "C", "C", "C", "C", "C", "C", "C", "C", "C", "C", "C", "C", "C", "C", "C", "C", "V", "V", "V", "N", "N", "N", "V", "V", "V", "N", "N", "N", "V", "V", "V", "N", "N", "N", "V", "V", "V", "N", "N", "N"], "cartesian_positions_angstrom": [[1.712, 1.328, -12.587], [-0.741, 2.979, -12.581], [4.084, 0.019, -12.6], [0.834, 2.867, -11.412], [0.823, 0.026, -11.412], [3.401, 1.442, -11.417], [2.53, 2.899, -10.563], [0.002, 4.35, -10.331], [-0.002, 1.455, -10.191], [2.52, 2.903, -8.484], [1.279, 0.716, -8.469], [0.004, 2.918, -8.47], [3.77, 0.718, -8.471], [0.008, 1.448, -7.996], [-1.263, 3.626, -7.97], [2.522, 1.455, -7.968], [1.267, 3.627, -7.97], [-1.25, 3.63, -6.413], [0.007, 1.453, -6.411], [1.264, 3.633, -6.414], [2.522, 1.447, -6.411], [2.527, 4.359, -5.912], [3.782, 2.176, -5.907], [0.005, 4.355, -5.904], [1.267, 2.181, -5.909], [0.004, 0.008, -4.364], [2.522, -0.006, -4.361], [-1.253, 2.182, -4.358], [1.259, 2.176, -4.359], [1.266, 0.728, -3.847], [0.004, 2.904, -3.842], [3.781, 0.729, -3.848], [2.519, 2.91, -3.85], [1.259, 0.727, -2.313], [0.0, 2.907, -2.313], [3.777, 0.727, -2.313], [2.518, 2.907, -2.313], [2.518, 1.454, -1.799], [1.259, 3.634, -1.799], [0.0, 1.454, -1.799], [-1.259, 3.634, -1.799], [2.518, 1.454, -0.257], [1.259, 3.634, -0.257], [0.0, 1.454, -0.257], [-1.259, 3.634, -0.257], [-1.259, 2.18, 0.257], [-2.518, 4.361, 0.257], [1.259, 2.18, 0.257], [0.0, 4.361, 0.257], [-1.259, 2.18, 1.799], [-2.518, 4.361, 1.799], [1.259, 2.18, 1.799], [0.0, 4.361, 1.799], [0.0, 2.907, 2.313], [1.259, 0.727, 2.313], [2.518, 2.907, 2.313], [3.777, 0.727, 2.313], [-0.001, 2.902, 3.845], [1.26, 0.723, 3.853], [2.52, 2.904, 3.853], [3.776, 0.725, 3.856], [-1.26, 3.632, 4.362], [1.26, 3.629, 4.363], [-0.0, 1.447, 4.361], [2.52, 1.453, 4.36], [1.255, 3.63, 5.899], [2.513, 1.452, 5.912], [-1.255, 3.631, 5.905], [-0.003, 1.448, 5.9], [2.52, -0.003, 6.415], [1.253, 2.178, 6.414], [-0.003, -0.005, 6.41], [-1.257, 2.178, 6.417], [2.511, -0.001, 7.976], [0.009, -0.002, 7.973], [1.248, 2.172, 7.977], [-1.262, 2.176, 8.006], [3.778, 0.706, 8.47], [2.501, 2.91, 8.469], [0.005, 2.913, 8.479], [1.257, 0.721, 8.485], [-1.257, 2.182, 10.201], [1.236, 3.634, 10.329], [1.246, 0.717, 10.571], [2.935, 3.59, 11.413], [0.375, 2.176, 11.417], [2.941, 0.756, 11.41], [-0.326, 3.6, 12.593], [2.058, 2.277, 12.601], [-0.517, 0.656, 12.578], [3.77, 2.184, 13.81], [1.266, 3.64, 13.872], [1.239, 0.7, 13.731], [2.778, 0.733, 15.024], [0.505, 2.048, 15.004], [3.001, 3.735, 15.111], [-0.32, 3.609, 16.182], [4.547, 0.807, 16.174], [2.112, 2.205, 16.179], [3.728, 2.371, 17.342], [1.456, 3.682, 17.336], [1.218, 0.674, 17.252], [2.96, 0.771, 18.479], [0.458, 2.224, 18.548], [2.988, 3.7, 18.63]]}, "structure_relaxed_in_r2scan": {"lattice_angstrom": [[5.035, 0.0, 0.0], [-2.518, 4.361, 0.0], [0.458, 0.763, 32.358]], "species": ["V", "V", "V", "N", "N", "N", "V", "V", "V", "C", "C", "C", "C", "C", "C", "C", "C", "C", "C", "C", "C", "C", "C", "C", "C", "C", "C", "C", "C", "C", "C", "C", "C", "C", "C", "C", "C", "C", "C", "C", "C", "C", "C", "C", "C", "C", "C", "C", "C", "C", "C", "C", "C", "C", "C", "C", "C", "C", "C", "C", "C", "C", "C", "C", "C", "C", "C", "C", "C", "C", "C", "C", "C", "C", "C", "C", "C", "C", "C", "C", "C", "V", "V", "V", "N", "N", "N", "V", "V", "V", "N", "N", "N", "V", "V", "V", "N", "N", "N", "V", "V", "V", "N", "N", "N"], "cartesian_positions_angstrom": [[1.677, 1.408, -12.584], [-0.746, 2.955, -12.589], [4.126, 0.024, -12.604], [0.843, 2.89, -11.369], [0.834, 0.031, -11.39], [3.396, 1.459, -11.402], [2.54, 2.913, -10.562], [0.014, 4.367, -10.307], [-0.0, 1.465, -10.209], [2.519, 2.909, -8.466], [1.286, 0.73, -8.48], [-0.004, 2.933, -8.475], [3.768, 0.717, -8.482], [0.006, 1.458, -8.001], [-1.268, 3.641, -7.978], [2.53, 1.465, -7.975], [1.266, 3.634, -7.977], [-1.256, 3.636, -6.418], [0.005, 1.46, -6.421], [1.261, 3.633, -6.42], [2.523, 1.459, -6.418], [2.519, 4.365, -5.913], [3.78, 2.181, -5.912], [0.004, 4.366, -5.914], [1.266, 2.183, -5.914], [0.001, 0.006, -4.365], [2.521, 0.004, -4.374], [-1.255, 2.181, -4.364], [1.262, 2.178, -4.366], [1.264, 0.725, -3.855], [0.004, 2.914, -3.855], [3.776, 0.727, -3.855], [2.521, 2.912, -3.856], [1.259, 0.727, -2.313], [0.0, 2.907, -2.313], [3.777, 0.727, -2.313], [2.518, 2.907, -2.313], [2.518, 1.454, -1.799], [1.259, 3.634, -1.799], [0.0, 1.454, -1.799], [-1.259, 3.634, -1.799], [2.518, 1.454, -0.257], [1.259, 3.634, -0.257], [0.0, 1.454, -0.257], [-1.259, 3.634, -0.257], [-1.259, 2.18, 0.257], [-2.518, 4.361, 0.257], [1.259, 2.18, 0.257], [0.0, 4.361, 0.257], [-1.259, 2.18, 1.799], [-2.518, 4.361, 1.799], [1.259, 2.18, 1.799], [0.0, 4.361, 1.799], [0.0, 2.907, 2.313], [1.259, 0.727, 2.313], [2.518, 2.907, 2.313], [3.777, 0.727, 2.313], [0.003, 2.905, 3.852], [1.258, 0.726, 3.859], [2.512, 2.906, 3.852], [3.776, 0.722, 3.856], [-1.26, 3.626, 4.365], [1.258, 3.631, 4.363], [-0.006, 1.455, 4.375], [2.522, 1.456, 4.361], [1.256, 3.634, 5.904], [2.518, 1.454, 5.907], [-1.257, 3.629, 5.914], [-0.005, 1.453, 5.924], [2.516, 0.003, 6.412], [1.261, 2.179, 6.418], [0.0, -0.007, 6.419], [-1.266, 2.18, 6.429], [2.516, 0.006, 7.973], [0.006, 0.002, 7.978], [1.258, 2.181, 7.979], [-1.261, 2.18, 8.01], [3.782, 0.708, 8.486], [2.501, 2.916, 8.487], [0.013, 2.923, 8.486], [1.258, 0.73, 8.468], [-1.25, 2.185, 10.216], [1.239, 3.641, 10.31], [1.24, 0.725, 10.566], [2.935, 3.606, 11.395], [0.387, 2.178, 11.405], [2.936, 0.755, 11.373], [-0.358, 3.614, 12.593], [2.092, 2.225, 12.606], [-0.51, 0.693, 12.592], [3.774, 2.184, 13.8], [1.264, 3.637, 13.837], [1.237, 0.696, 13.698], [2.762, 0.719, 15.021], [0.518, 2.054, 14.986], [3.012, 3.749, 15.075], [-0.323, 3.61, 16.197], [4.559, 0.815, 16.159], [2.115, 2.211, 16.188], [3.73, 2.374, 17.364], [1.473, 3.715, 17.349], [1.213, 0.663, 17.293], [2.966, 0.78, 18.522], [0.461, 2.226, 18.564], [2.999, 3.702, 18.668]]}}, {"contact_face": "(111)", "contact_strains_percent": [-1.5, -1.5], "area_angstrom2": 49.4, "formula": "C162N35V42", "electron_barrier_eV": 4.3, "hole_barrier_eV": 1.0, "interface_energy_J_per_m2": 3.24, "k_mesh": [4, 4, 1], "largest_force_eV_per_angstrom": 0.342, "relaxation_settled": true, "thickest_mixed_layer_angstrom": 0.0, "contact_atoms": 77, "contact_atoms_over_3.6_angstrom_from_the_semiconductors": 49, "structure_from_the_learned_potential": {"lattice_angstrom": [[7.553, 0.0, 0.0], [-3.777, 6.541, 0.0], [4.481, -2.747, 32.617]], "species": ["V", "V", "V", "V", "V", "V", "V", "N", "N", "N", "N", "N", "N", "N", "V", "V", "V", "V", "V", "V", "V", "C", "C", "C", "C", "C", "C", "C", "C", "C", "C", "C", "C", "C", "C", "C", "C", "C", "C", "C", "C", "C", "C", "C", "C", "C", "C", "C", "C", "C", "C", "C", "C", "C", "C", "C", "C", "C", "C", "C", "C", "C", "C", "C", "C", "C", "C", "C", "C", "C", "C", "C", "C", "C", "C", "C", "C", "C", "C", "C", "C", "C", "C", "C", "C", "C", "C", "C", "C", "C", "C", "C", "C", "C", "C", "C", "C", "C", "C", "C", "C", "C", "C", "C", "C", "C", "C", "C", "C", "C", "C", "C", "C", "C", "C", "C", "C", "C", "C", "C", "C", "C", "C", "C", "C", "C", "C", "C", "C", "C", "C", "C", "C", "C", "C", "C", "C", "C", "C", "C", "C", "C", "C", "C", "C", "C", "C", "C", "C", "C", "C", "C", "C", "C", "C", "C", "C", "C", "C", "C", "C", "C", "C", "C", "C", "C", "C", "C", "C", "C", "C", "C", "C", "C", "C", "C", "C", "C", "C", "C", "C", "C", "C", "V", "V", "V", "V", "V", "V", "V", "N", "N", "N", "N", "N", "N", "N", "V", "V", "V", "V", "V", "V", "V", "N", "N", "N", "N", "N", "N", "N", "V", "V", "V", "V", "V", "V", "V", "N", "N", "N", "N", "N", "N", "N", "V", "V", "V", "V", "V", "V", "V", "N", "N", "N", "N", "N", "N", "N"], "cartesian_positions_angstrom": [[-1.261, 5.091, -12.746], [3.01, 1.224, -12.644], [0.782, 3.313, -12.652], [3.727, 4.2, -12.643], [5.785, 2.398, -12.653], [0.44, 0.36, -12.662], [1.32, 5.993, -12.655], [4.138, 2.576, -11.502], [1.992, 4.488, -11.507], [1.406, 1.68, -11.501], [6.293, 0.732, -11.484], [-0.682, 3.503, -11.363], [-2.926, 5.391, -11.371], [-0.176, 6.394, -11.363], [2.514, 2.917, -10.567], [5.273, 3.808, -10.424], [0.364, 4.859, -10.423], [1.904, 0.083, -10.418], [-0.078, 1.771, -10.205], [4.799, 1.239, -10.21], [2.822, 5.728, -10.211], [-1.265, 5.092, -8.527], [2.513, 2.916, -8.485], [1.256, 0.742, -8.476], [5.02, 2.902, -8.486], [1.264, 5.082, -8.487], [6.282, 0.735, -8.486], [-0.005, 2.924, -8.46], [3.783, 5.085, -8.459], [3.767, 0.732, -8.454], [-1.27, 3.637, -7.994], [-2.525, 5.818, -7.999], [-0.003, 1.462, -7.994], [0.0, 5.816, -7.993], [2.514, 5.811, -7.995], [5.022, 1.46, -7.985], [3.771, 3.634, -7.972], [1.259, 3.64, -7.964], [2.506, 1.467, -7.969], [-1.267, 3.642, -6.422], [-0.007, 5.81, -6.419], [-2.515, 5.812, -6.425], [3.772, 3.634, -6.415], [1.255, 3.639, -6.408], [-0.003, 1.456, -6.421], [2.515, 5.818, -6.42], [5.03, 1.456, -6.415], [2.513, 1.456, -6.413], [3.774, 6.542, -5.917], [6.294, 2.186, -5.92], [-0.009, 4.365, -5.909], [5.032, 4.357, -5.91], [2.516, 4.364, -5.907], [1.252, 6.544, -5.916], [3.77, 2.18, -5.908], [1.258, 2.183, -5.906], [-1.261, 6.542, -5.914], [-0.005, 4.368, -4.365], [3.773, 6.547, -4.371], [6.293, 2.189, -4.368], [3.782, 2.186, -4.362], [-2.516, 4.369, -4.364], [2.52, 4.373, -4.369], [1.258, 2.19, -4.366], [2.519, 0.005, -4.371], [1.259, 6.548, -4.372], [5.036, 2.917, -3.854], [3.777, 5.095, -3.857], [6.294, 0.735, -3.855], [-0.0, 2.916, -3.853], [-1.26, 5.098, -3.853], [1.257, 0.735, -3.851], [2.516, 2.918, -3.853], [1.258, 5.093, -3.855], [3.777, 0.73, -3.853], [5.036, 2.907, -2.313], [3.777, 5.088, -2.313], [6.294, 0.727, -2.313], [0.0, 2.907, -2.313], [-1.259, 5.088, -2.313], [1.259, 0.727, -2.313], [2.518, 2.907, -2.313], [1.259, 5.088, -2.313], [3.777, 0.727, -2.313], [-1.259, 3.634, -1.799], [-2.518, 5.814, -1.799], [0.0, 1.454, -1.799], [1.259, 3.634, -1.799], [0.0, 5.814, -1.799], [2.518, 1.454, -1.799], [3.777, 3.634, -1.799], [2.518, 5.814, -1.799], [5.036, 1.454, -1.799], [-1.259, 3.634, -0.257], [-2.518, 5.814, -0.257], [0.0, 1.454, -0.257], [1.259, 3.634, -0.257], [0.0, 5.814, -0.257], [2.518, 1.454, -0.257], [3.777, 3.634, -0.257], [2.518, 5.814, -0.257], [5.036, 1.454, -0.257], [0.0, 4.361, 0.257], [-1.259, 6.541, 0.257], [1.259, 2.18, 0.257], [2.518, 4.361, 0.257], [1.259, 6.541, 0.257], [3.777, 2.18, 0.257], [5.036, 4.361, 0.257], [0.0, 0.0, 0.257], [-1.259, 2.18, 0.257], [0.0, 4.361, 1.799], [-1.259, 6.541, 1.799], [1.259, 2.18, 1.799], [2.518, 4.361, 1.799], [1.259, 6.541, 1.799], [3.777, 2.18, 1.799], [5.036, 4.361, 1.799], [0.0, 0.0, 1.799], [-1.259, 2.18, 1.799], [1.259, 5.088, 2.313], [3.777, 0.727, 2.313], [2.518, 2.907, 2.313], [3.777, 5.088, 2.313], [6.294, 0.727, 2.313], [5.036, 2.907, 2.313], [-1.259, 5.088, 2.313], [1.259, 0.727, 2.313], [0.0, 2.907, 2.313], [1.255, 5.089, 3.853], [3.774, 0.731, 3.858], [2.512, 2.91, 3.853], [3.781, 5.089, 3.85], [6.293, 0.724, 3.858], [5.034, 2.911, 3.851], [-1.263, 5.086, 3.854], [1.259, 0.729, 3.856], [0.004, 2.91, 3.854], [3.773, 3.637, 4.357], [2.514, 1.459, 4.367], [1.256, 3.638, 4.371], [-0.005, 5.814, 4.365], [-2.518, 5.816, 4.364], [-1.258, 3.631, 4.363], [2.521, 5.808, 4.364], [5.037, 1.46, 4.365], [0.0, 1.457, 4.365], [3.774, 3.631, 5.9], [2.519, 1.449, 5.906], [-2.519, 5.814, 5.905], [2.518, 5.811, 5.908], [5.033, 1.448, 5.908], [-0.003, 5.814, 5.905], [1.258, 3.632, 5.916], [-1.261, 3.631, 5.909], [0.003, 1.457, 5.913], [3.776, 2.177, 6.406], [2.518, -0.002, 6.407], [5.032, -0.004, 6.414], [5.025, 4.358, 6.412], [-0.004, 4.359, 6.415], [2.522, 4.364, 6.412], [6.294, 2.175, 6.409], [1.264, 2.18, 6.419], [3.781, 6.539, 6.413], [2.516, 0.007, 7.962], [3.776, 2.175, 7.963], [5.023, 0.003, 7.969], [1.269, 2.177, 7.992], [5.039, 4.355, 7.989], [0.0, 4.376, 7.993], [2.51, 4.361, 7.988], [-1.267, 2.169, 7.986], [-0.006, 0.013, 7.991], [-1.268, 5.094, 8.455], [6.285, 0.716, 8.461], [2.524, 2.913, 8.456], [5.032, 2.89, 8.48], [1.266, 0.731, 8.479], [-0.002, 2.907, 8.473], [1.252, 5.099, 8.483], [3.77, 0.727, 8.482], [3.775, 5.09, 8.513], [1.483, 2.396, 10.199], [-0.306, 4.462, 10.206], [6.366, 1.88, 10.201], [4.391, 3.57, 10.426], [2.152, 5.333, 10.419], [-2.758, 6.384, 10.422], [3.779, 0.728, 10.566], [2.686, 3.794, 11.353], [-2.111, 4.798, 11.374], [6.973, 0.144, 11.361], [-0.0, 2.913, 11.481], [2.154, 1.07, 11.5], [4.881, 1.966, 11.5], [0.523, 5.695, 11.507], [-1.699, 3.284, 12.656], [1.202, 4.195, 12.657], [3.28, 2.431, 12.64], [0.509, 1.251, 12.646], [5.506, 0.335, 12.648], [-1.206, 5.992, 12.641], [3.765, 5.092, 12.742], [6.46, 1.681, 13.885], [3.78, 0.738, 13.758], [-2.701, 6.333, 13.94], [4.307, 3.559, 13.952], [1.612, 2.566, 13.842], [2.152, 5.417, 13.952], [-0.514, 4.482, 13.857], [-2.028, 4.752, 15.188], [2.559, 3.758, 15.133], [0.034, 2.971, 15.125], [7.006, 0.178, 15.217], [0.415, 5.843, 15.111], [4.739, 1.883, 15.105], [2.328, 1.078, 15.102], [-1.615, 3.148, 16.294], [3.227, 2.368, 16.37], [0.603, 1.377, 16.253], [3.771, 5.078, 16.238], [1.056, 4.292, 16.322], [5.386, 0.444, 16.311], [-1.161, 6.06, 16.364], [-2.884, 6.361, 17.515], [2.266, 5.549, 17.516], [-0.595, 4.468, 17.492], [6.574, 1.595, 17.501], [3.76, 0.736, 17.391], [4.434, 3.691, 17.48], [1.468, 2.69, 17.419], [-2.166, 4.873, 18.776], [2.691, 3.877, 18.662], [-0.038, 2.956, 18.758], [6.994, 0.163, 18.856], [0.538, 5.758, 18.729], [4.842, 2.026, 18.666], [2.144, 1.105, 18.672]]}, "structure_relaxed_in_r2scan": {"lattice_angstrom": [[7.553, 0.0, 0.0], [-3.777, 6.541, 0.0], [4.513, -2.774, 32.612]], "species": ["V", "V", "V", "V", "V", "V", "V", "N", "N", "N", "N", "N", "N", "N", "V", "V", "V", "V", "V", "V", "V", "C", "C", "C", "C", "C", "C", "C", "C", "C", "C", "C", "C", "C", "C", "C", "C", "C", "C", "C", "C", "C", "C", "C", "C", "C", "C", "C", "C", "C", "C", "C", "C", "C", "C", "C", "C", "C", "C", "C", "C", "C", "C", "C", "C", "C", "C", "C", "C", "C", "C", "C", "C", "C", "C", "C", "C", "C", "C", "C", "C", "C", "C", "C", "C", "C", "C", "C", "C", "C", "C", "C", "C", "C", "C", "C", "C", "C", "C", "C", "C", "C", "C", "C", "C", "C", "C", "C", "C", "C", "C", "C", "C", "C", "C", "C", "C", "C", "C", "C", "C", "C", "C", "C", "C", "C", "C", "C", "C", "C", "C", "C", "C", "C", "C", "C", "C", "C", "C", "C", "C", "C", "C", "C", "C", "C", "C", "C", "C", "C", "C", "C", "C", "C", "C", "C", "C", "C", "C", "C", "C", "C", "C", "C", "C", "C", "C", "C", "C", "C", "C", "C", "C", "C", "C", "C", "C", "C", "C", "C", "C", "C", "C", "V", "V", "V", "V", "V", "V", "V", "N", "N", "N", "N", "N", "N", "N", "V", "V", "V", "V", "V", "V", "V", "N", "N", "N", "N", "N", "N", "N", "V", "V", "V", "V", "V", "V", "V", "N", "N", "N", "N", "N", "N", "N", "V", "V", "V", "V", "V", "V", "V", "N", "N", "N", "N", "N", "N", "N"], "cartesian_positions_angstrom": [[-1.252, 5.084, -12.716], [3.003, 1.245, -12.696], [0.791, 3.345, -12.662], [3.714, 4.212, -12.6], [5.781, 2.427, -12.654], [0.433, 0.412, -12.67], [1.34, 5.986, -12.674], [4.128, 2.57, -11.498], [1.999, 4.492, -11.48], [1.413, 1.714, -11.501], [6.29, 0.743, -11.497], [-0.706, 3.507, -11.333], [-2.9, 5.443, -11.359], [-0.149, 6.392, -11.381], [2.52, 2.916, -10.594], [5.222, 3.81, -10.426], [0.389, 4.85, -10.438], [1.932, 0.142, -10.434], [-0.099, 1.773, -10.225], [4.819, 1.227, -10.234], [2.866, 5.754, -10.246], [-1.252, 5.085, -8.524], [2.523, 2.906, -8.483], [1.266, 0.734, -8.493], [5.029, 2.896, -8.493], [1.272, 5.075, -8.494], [6.298, 0.727, -8.508], [-0.0, 2.926, -8.463], [3.799, 5.071, -8.467], [3.754, 0.712, -8.47], [-1.262, 3.631, -7.995], [-2.514, 5.813, -7.996], [0.01, 1.469, -7.988], [0.009, 5.809, -7.997], [2.532, 5.801, -7.996], [5.018, 1.441, -7.989], [3.776, 3.622, -7.981], [1.27, 3.63, -7.984], [2.517, 1.462, -7.983], [-1.258, 3.64, -6.43], [-0.002, 5.807, -6.428], [-2.509, 5.811, -6.428], [3.779, 3.631, -6.423], [1.259, 3.636, -6.425], [0.004, 1.454, -6.423], [2.524, 5.816, -6.427], [5.036, 1.451, -6.421], [2.52, 1.452, -6.425], [3.781, 6.546, -5.918], [6.292, 2.179, -5.921], [0.002, 4.362, -5.915], [5.036, 4.358, -5.914], [2.519, 4.358, -5.92], [1.262, 6.536, -5.923], [3.776, 2.183, -5.912], [1.267, 2.181, -5.917], [-1.259, 6.541, -5.916], [-0.001, 4.356, -4.369], [3.779, 6.538, -4.366], [6.297, 2.179, -4.371], [3.776, 2.175, -4.364], [-2.515, 4.358, -4.369], [2.519, 4.359, -4.371], [1.26, 2.177, -4.37], [2.52, -0.003, -4.372], [1.259, 6.538, -4.37], [5.038, 2.906, -3.856], [3.779, 5.083, -3.855], [6.294, 0.726, -3.862], [-0.0, 2.903, -3.855], [-1.256, 5.086, -3.855], [1.262, 0.723, -3.858], [2.518, 2.906, -3.854], [1.256, 5.086, -3.859], [3.777, 0.72, -3.853], [5.036, 2.907, -2.313], [3.777, 5.088, -2.313], [6.294, 0.727, -2.313], [0.0, 2.907, -2.313], [-1.259, 5.088, -2.313], [1.259, 0.727, -2.313], [2.518, 2.907, -2.313], [1.259, 5.088, -2.313], [3.777, 0.727, -2.313], [-1.259, 3.634, -1.799], [-2.518, 5.814, -1.799], [0.0, 1.454, -1.799], [1.259, 3.634, -1.799], [0.0, 5.814, -1.799], [2.518, 1.454, -1.799], [3.777, 3.634, -1.799], [2.518, 5.814, -1.799], [5.036, 1.454, -1.799], [-1.259, 3.634, -0.257], [-2.518, 5.814, -0.257], [0.0, 1.454, -0.257], [1.259, 3.634, -0.257], [0.0, 5.814, -0.257], [2.518, 1.454, -0.257], [3.777, 3.634, -0.257], [2.518, 5.814, -0.257], [5.036, 1.454, -0.257], [0.0, 4.361, 0.257], [-1.259, 6.541, 0.257], [1.259, 2.18, 0.257], [2.518, 4.361, 0.257], [1.259, 6.541, 0.257], [3.777, 2.18, 0.257], [5.036, 4.361, 0.257], [0.0, 0.0, 0.257], [-1.259, 2.18, 0.257], [0.0, 4.361, 1.799], [-1.259, 6.541, 1.799], [1.259, 2.18, 1.799], [2.518, 4.361, 1.799], [1.259, 6.541, 1.799], [3.777, 2.18, 1.799], [5.036, 4.361, 1.799], [0.0, 0.0, 1.799], [-1.259, 2.18, 1.799], [1.259, 5.088, 2.313], [3.777, 0.727, 2.313], [2.518, 2.907, 2.313], [3.777, 5.088, 2.313], [6.294, 0.727, 2.313], [5.036, 2.907, 2.313], [-1.259, 5.088, 2.313], [1.259, 0.727, 2.313], [0.0, 2.907, 2.313], [1.259, 5.088, 3.856], [3.78, 0.727, 3.852], [2.519, 2.908, 3.856], [3.778, 5.088, 3.854], [6.295, 0.726, 3.856], [5.035, 2.906, 3.857], [-1.26, 5.088, 3.855], [1.26, 0.725, 3.858], [0.002, 2.91, 3.859], [3.776, 3.635, 4.368], [2.521, 1.454, 4.364], [1.262, 3.636, 4.371], [-0.002, 5.816, 4.368], [-2.518, 5.814, 4.373], [-1.261, 3.635, 4.366], [2.518, 5.814, 4.367], [5.036, 1.453, 4.37], [-0.0, 1.455, 4.367], [3.778, 3.634, 5.912], [2.519, 1.452, 5.91], [-2.519, 5.819, 5.917], [2.516, 5.814, 5.912], [5.034, 1.453, 5.916], [-0.0, 5.818, 5.915], [1.261, 3.64, 5.923], [-1.264, 3.631, 5.917], [0.007, 1.455, 5.918], [3.775, 2.183, 6.417], [2.516, 0.002, 6.421], [5.036, -0.002, 6.421], [5.027, 4.366, 6.426], [-0.006, 4.361, 6.42], [2.526, 4.366, 6.43], [6.298, 2.179, 6.419], [1.264, 2.186, 6.423], [3.774, 6.537, 6.428], [2.515, 0.005, 7.978], [3.785, 2.173, 7.976], [5.02, 0.002, 7.979], [1.277, 2.192, 7.989], [5.034, 4.367, 7.992], [-0.008, 4.379, 7.99], [2.518, 4.363, 7.996], [-1.263, 2.165, 7.984], [-0.003, 0.009, 7.993], [-1.278, 5.1, 8.465], [6.285, 0.71, 8.462], [2.543, 2.918, 8.466], [5.035, 2.905, 8.488], [1.264, 0.736, 8.489], [-0.002, 2.913, 8.502], [1.254, 5.099, 8.491], [3.767, 0.728, 8.477], [3.774, 5.096, 8.52], [1.468, 2.413, 10.226], [-0.362, 4.438, 10.253], [6.392, 1.873, 10.218], [4.357, 3.511, 10.428], [2.12, 5.346, 10.434], [-2.71, 6.382, 10.427], [3.772, 0.732, 10.59], [2.658, 3.8, 11.369], [-2.144, 4.75, 11.361], [6.996, 0.143, 11.333], [0.0, 2.905, 11.494], [2.165, 1.083, 11.496], [4.876, 1.937, 11.495], [0.518, 5.697, 11.48], [-1.698, 3.237, 12.665], [1.181, 4.205, 12.676], [3.287, 2.416, 12.688], [0.51, 1.233, 12.649], [5.498, 0.309, 12.66], [-1.194, 5.986, 12.596], [3.749, 5.103, 12.715], [6.47, 1.659, 13.869], [3.78, 0.724, 13.714], [-2.668, 6.328, 13.92], [4.314, 3.563, 13.96], [1.6, 2.574, 13.848], [2.161, 5.411, 13.962], [-0.53, 4.473, 13.847], [-2.024, 4.772, 15.19], [2.546, 3.751, 15.174], [0.051, 2.986, 15.135], [7.037, 0.136, 15.211], [0.433, 5.874, 15.08], [4.727, 1.88, 15.064], [2.353, 1.051, 15.084], [-1.594, 3.126, 16.27], [3.24, 2.351, 16.363], [0.602, 1.363, 16.246], [3.781, 5.069, 16.241], [1.058, 4.298, 16.34], [5.397, 0.438, 16.305], [-1.137, 6.056, 16.369], [-2.887, 6.36, 17.524], [2.296, 5.539, 17.546], [-0.586, 4.435, 17.478], [6.578, 1.547, 17.533], [3.757, 0.747, 17.405], [4.47, 3.676, 17.436], [1.495, 2.65, 17.41], [-2.128, 4.844, 18.764], [2.709, 3.856, 18.651], [0.003, 2.946, 18.758], [7.02, 0.159, 18.895], [0.553, 5.761, 18.742], [4.857, 2.013, 18.653], [2.135, 1.09, 18.682]]}}, {"contact_face": "(111)", "contact_strains_percent": [-1.5, -1.5], "area_angstrom2": 49.4, "formula": "C180N35V40", "electron_barrier_eV": 4.31, "hole_barrier_eV": 0.99, "interface_energy_J_per_m2": 3.26, "k_mesh": [4, 4, 1], "largest_force_eV_per_angstrom": 0.411, "relaxation_settled": false, "thickest_mixed_layer_angstrom": 0.0, "contact_atoms": 75, "contact_atoms_over_3.6_angstrom_from_the_semiconductors": 49, "structure_from_the_learned_potential": {"lattice_angstrom": [[7.553, 0.0, 0.0], [-3.777, 6.541, 0.0], [-1.944, 3.218, 34.452]], "species": ["V", "V", "V", "V", "V", "V", "V", "N", "N", "N", "N", "N", "N", "N", "V", "V", "V", "V", "V", "V", "C", "C", "C", "C", "C", "C", "C", "C", "C", "C", "C", "C", "C", "C", "C", "C", "C", "C", "C", "C", "C", "C", "C", "C", "C", "C", "C", "C", "C", "C", "C", "C", "C", "C", "C", "C", "C", "C", "C", "C", "C", "C", "C", "C", "C", "C", "C", "C", "C", "C", "C", "C", "C", "C", "C", "C", "C", "C", "C", "C", "C", "C", "C", "C", "C", "C", "C", "C", "C", "C", "C", "C", "C", "C", "C", "C", "C", "C", "C", "C", "C", "C", "C", "C", "C", "C", "C", "C", "C", "C", "C", "C", "C", "C", "C", "C", "C", "C", "C", "C", "C", "C", "C", "C", "C", "C", "C", "C", "C", "C", "C", "C", "C", "C", "C", "C", "C", "C", "C", "C", "C", "C", "C", "C", "C", "C", "C", "C", "C", "C", "C", "C", "C", "C", "C", "C", "C", "C", "C", "C", "C", "C", "C", "C", "C", "C", "C", "C", "C", "C", "C", "C", "C", "C", "C", "C", "C", "C", "C", "C", "C", "C", "C", "C", "C", "C", "C", "C", "C", "C", "C", "C", "C", "C", "C", "C", "C", "C", "C", "C", "V", "V", "V", "V", "V", "V", "N", "N", "N", "N", "N", "N", "N", "V", "V", "V", "V", "V", "V", "V", "N", "N", "N", "N", "N", "N", "N", "V", "V", "V", "V", "V", "V", "V", "N", "N", "N", "N", "N", "N", "N", "V", "V", "V", "V", "V", "V", "V", "N", "N", "N", "N", "N", "N", "N"], "cartesian_positions_angstrom": [[5.324, 0.899, -14.609], [-1.64, 3.88, -14.6], [3.853, 5.52, -14.621], [-1.204, 6.526, -14.584], [1.0, 4.546, -14.607], [3.114, 2.877, -14.596], [0.693, 1.875, -14.553], [2.625, 4.391, -13.508], [7.034, 0.595, -13.452], [0.536, 6.127, -13.433], [0.008, 3.404, -13.433], [4.788, 2.53, -13.444], [2.229, 1.621, -13.379], [-2.243, 5.35, -13.276], [-1.103, 2.193, -12.554], [-0.609, 4.937, -12.423], [4.178, 4.072, -12.374], [3.826, 1.141, -12.364], [2.25, 5.896, -12.305], [1.108, 0.58, -12.22], [1.228, 2.145, -10.559], [2.556, 4.394, -10.55], [-1.255, 6.542, -10.554], [0.009, 4.361, -10.53], [3.782, 2.203, -10.538], [5.043, 0.02, -10.514], [-1.272, 2.181, -10.512], [5.033, 4.352, -10.486], [3.747, 6.526, -10.491], [2.498, 2.904, -10.118], [-0.004, 2.901, -10.058], [3.778, 0.739, -10.058], [1.266, 5.091, -10.054], [-1.257, 5.086, -10.045], [1.253, 0.733, -10.03], [5.031, 2.908, -10.003], [6.29, 0.738, -9.993], [3.786, 5.089, -9.982], [2.506, 2.904, -8.495], [0.003, 2.904, -8.474], [3.781, 0.726, -8.471], [1.272, 5.084, -8.472], [-1.249, 5.089, -8.47], [1.258, 0.717, -8.459], [5.032, 2.903, -8.457], [6.287, 0.728, -8.448], [3.775, 5.081, -8.44], [2.523, 1.45, -7.983], [1.259, 3.63, -7.974], [0.009, 5.812, -7.976], [-0.002, 1.451, -7.96], [-1.258, 3.632, -7.967], [5.03, 1.455, -7.951], [3.769, 3.624, -7.962], [-2.515, 5.807, -7.962], [2.516, 5.815, -7.948], [-0.001, 1.45, -6.414], [-0.004, 5.819, -6.425], [2.52, 1.454, -6.428], [1.26, 3.626, -6.419], [-2.512, 5.809, -6.422], [-1.255, 3.636, -6.42], [5.032, 1.443, -6.41], [3.764, 3.63, -6.416], [2.52, 5.815, -6.41], [-1.26, 2.181, -5.908], [-2.52, 4.356, -5.911], [1.26, 2.17, -5.907], [0.008, -0.004, -5.901], [2.514, 0.002, -5.909], [0.004, 4.364, -5.91], [5.034, -0.011, -5.903], [2.511, 4.364, -5.9], [3.776, 2.177, -5.906], [5.035, 4.355, -4.372], [-1.259, 2.18, -4.368], [1.258, 2.18, -4.365], [3.774, 6.539, -4.36], [2.521, -0.003, -4.368], [2.519, 4.358, -4.364], [-0.002, 4.361, -4.367], [1.255, 6.539, -4.366], [3.777, 2.183, -4.365], [5.038, 2.906, -3.854], [3.781, 5.082, -3.854], [6.291, 0.729, -3.854], [-0.002, 2.906, -3.854], [-1.264, 5.083, -3.853], [1.261, 0.724, -3.853], [2.518, 2.906, -3.852], [1.259, 5.084, -3.854], [3.776, 0.729, -3.851], [5.036, 2.907, -2.313], [3.777, 5.088, -2.313], [6.294, 0.727, -2.313], [0.0, 2.907, -2.313], [-1.259, 5.088, -2.313], [1.259, 0.727, -2.313], [2.518, 2.907, -2.313], [1.259, 5.088, -2.313], [3.777, 0.727, -2.313], [-1.259, 3.634, -1.799], [-2.518, 5.814, -1.799], [0.0, 1.454, -1.799], [1.259, 3.634, -1.799], [0.0, 5.814, -1.799], [2.518, 1.454, -1.799], [3.777, 3.634, -1.799], [2.518, 5.814, -1.799], [5.036, 1.454, -1.799], [-1.259, 3.634, -0.257], [-2.518, 5.814, -0.257], [0.0, 1.454, -0.257], [1.259, 3.634, -0.257], [0.0, 5.814, -0.257], [2.518, 1.454, -0.257], [3.777, 3.634, -0.257], [2.518, 5.814, -0.257], [5.036, 1.454, -0.257], [0.0, 4.361, 0.257], [-1.259, 6.541, 0.257], [1.259, 2.18, 0.257], [2.518, 4.361, 0.257], [1.259, 6.541, 0.257], [3.777, 2.18, 0.257], [5.036, 4.361, 0.257], [0.0, 0.0, 0.257], [-1.259, 2.18, 0.257], [0.0, 4.361, 1.799], [-1.259, 6.541, 1.799], [1.259, 2.18, 1.799], [2.518, 4.361, 1.799], [1.259, 6.541, 1.799], [3.777, 2.18, 1.799], [5.036, 4.361, 1.799], [0.0, 0.0, 1.799], [-1.259, 2.18, 1.799], [1.259, 5.088, 2.313], [3.777, 0.727, 2.313], [2.518, 2.907, 2.313], [3.777, 5.088, 2.313], [6.294, 0.727, 2.313], [5.036, 2.907, 2.313], [-1.259, 5.088, 2.313], [1.259, 0.727, 2.313], [0.0, 2.907, 2.313], [1.255, 5.087, 3.849], [3.773, 0.728, 3.856], [2.514, 2.908, 3.855], [3.774, 5.087, 3.851], [6.295, 0.73, 3.849], [5.036, 2.907, 3.854], [-1.262, 5.088, 3.855], [1.254, 0.728, 3.857], [-0.002, 2.907, 3.856], [-0.004, 5.813, 4.358], [2.515, 5.817, 4.355], [3.778, 3.634, 4.362], [-2.522, 5.812, 4.366], [5.038, 1.454, 4.361], [1.255, 3.636, 4.362], [2.514, 1.455, 4.365], [-1.259, 3.634, 4.37], [-0.005, 1.455, 4.372], [2.516, 5.815, 5.893], [3.774, 3.632, 5.901], [-0.008, 5.821, 5.9], [5.042, 1.456, 5.904], [1.256, 3.63, 5.905], [-2.519, 5.816, 5.917], [2.512, 1.458, 5.91], [-1.256, 3.636, 5.924], [-0.004, 1.454, 5.922], [3.78, 2.181, 6.407], [5.032, 0.002, 6.389], [2.516, 4.361, 6.397], [-2.52, 4.357, 6.416], [0.005, 4.372, 6.408], [2.511, 0.003, 6.415], [7.543, -0.002, 6.422], [1.252, 2.18, 6.423], [-1.251, 2.181, 6.442], [5.035, 0.0, 7.934], [2.529, 4.346, 7.945], [3.78, 2.179, 7.957], [0.008, 4.366, 7.982], [2.513, 0.007, 7.989], [7.553, -0.005, 8.004], [5.034, 4.348, 8.008], [1.258, 2.192, 8.004], [-1.246, 2.184, 8.068], [1.294, 5.102, 8.441], [3.781, 0.73, 8.436], [2.525, 2.902, 8.46], [3.771, 5.071, 8.464], [1.252, 0.734, 8.481], [5.03, 2.888, 8.492], [-1.265, 5.092, 8.502], [6.267, 0.694, 8.504], [0.025, 2.949, 8.502], [0.143, 4.508, 10.169], [2.766, 5.73, 10.257], [4.966, 3.927, 10.33], [4.612, 0.993, 10.335], [1.843, 0.148, 10.381], [2.336, 2.89, 10.498], [-0.303, 6.267, 11.23], [-0.988, 3.46, 11.32], [1.224, 1.678, 11.378], [3.999, 2.541, 11.389], [-3.073, 5.494, 11.383], [1.755, 4.484, 11.402], [6.17, 0.687, 11.465], [0.544, 3.209, 12.499], [5.673, 2.208, 12.536], [0.246, 0.539, 12.562], [1.167, 6.088, 12.569], [-1.341, 5.091, 12.538], [2.875, 1.208, 12.55], [3.459, 4.176, 12.535], [2.325, 2.872, 13.646], [5.074, 3.84, 13.747], [2.86, 5.726, 13.773], [4.491, 1.051, 13.829], [0.204, 4.769, 13.817], [1.818, 0.054, 13.824], [-0.355, 1.979, 13.854], [-3.125, 5.303, 14.975], [-0.306, 6.34, 15.09], [1.406, 1.691, 14.981], [-0.874, 3.593, 15.088], [6.049, 0.727, 15.12], [3.856, 2.674, 14.952], [1.905, 4.344, 14.95], [3.426, 4.143, 16.205], [-1.471, 5.122, 16.218], [0.183, 0.404, 16.152], [5.525, 2.367, 16.175], [1.322, 5.924, 16.228], [2.882, 1.355, 16.25], [0.777, 3.173, 16.174], [1.668, 0.05, 17.406], [4.567, 1.025, 17.263], [2.42, 2.994, 17.446], [0.162, 4.687, 17.316], [-0.393, 1.973, 17.309], [4.956, 3.958, 17.454], [2.992, 5.618, 17.454], [-3.029, 5.428, 18.755], [-0.35, 6.321, 18.545], [1.257, 1.697, 18.578], [-0.909, 3.527, 18.591], [6.135, 0.705, 18.565], [3.996, 2.565, 18.627], [1.767, 4.457, 18.653]]}, "structure_relaxed_in_r2scan": {"lattice_angstrom": [[7.553, 0.0, 0.0], [-3.777, 6.541, 0.0], [-2.015, 3.221, 34.488]], "species": ["V", "V", "V", "V", "V", "V", "V", "N", "N", "N", "N", "N", "N", "N", "V", "V", "V", "V", "V", "V", "C", "C", "C", "C", "C", "C", "C", "C", "C", "C", "C", "C", "C", "C", "C", "C", "C", "C", "C", "C", "C", "C", "C", "C", "C", "C", "C", "C", "C", "C", "C", "C", "C", "C", "C", "C", "C", "C", "C", "C", "C", "C", "C", "C", "C", "C", "C", "C", "C", "C", "C", "C", "C", "C", "C", "C", "C", "C", "C", "C", "C", "C", "C", "C", "C", "C", "C", "C", "C", "C", "C", "C", "C", "C", "C", "C", "C", "C", "C", "C", "C", "C", "C", "C", "C", "C", "C", "C", "C", "C", "C", "C", "C", "C", "C", "C", "C", "C", "C", "C", "C", "C", "C", "C", "C", "C", "C", "C", "C", "C", "C", "C", "C", "C", "C", "C", "C", "C", "C", "C", "C", "C", "C", "C", "C", "C", "C", "C", "C", "C", "C", "C", "C", "C", "C", "C", "C", "C", "C", "C", "C", "C", "C", "C", "C", "C", "C", "C", "C", "C", "C", "C", "C", "C", "C", "C", "C", "C", "C", "C", "C", "C", "C", "C", "C", "C", "C", "C", "C", "C", "C", "C", "C", "C", "C", "C", "C", "C", "C", "C", "V", "V", "V", "V", "V", "V", "N", "N", "N", "N", "N", "N", "N", "V", "V", "V", "V", "V", "V", "V", "N", "N", "N", "N", "N", "N", "N", "V", "V", "V", "V", "V", "V", "V", "N", "N", "N", "N", "N", "N", "N", "V", "V", "V", "V", "V", "V", "V", "N", "N", "N", "N", "N", "N", "N"], "cartesian_positions_angstrom": [[5.408, 0.972, -14.545], [-1.551, 3.853, -14.599], [3.928, 5.566, -14.658], [-1.084, 6.529, -14.628], [1.054, 4.599, -14.64], [3.252, 2.846, -14.631], [0.759, 1.84, -14.582], [2.726, 4.382, -13.561], [7.095, 0.604, -13.437], [0.62, 6.164, -13.42], [0.113, 3.425, -13.454], [4.92, 2.551, -13.364], [2.28, 1.621, -13.402], [-2.15, 5.358, -13.303], [-0.911, 2.228, -12.531], [-0.505, 4.96, -12.478], [4.255, 4.093, -12.437], [3.833, 1.228, -12.447], [2.307, 5.866, -12.375], [1.146, 0.565, -12.226], [1.227, 2.147, -10.548], [2.543, 4.388, -10.574], [-1.246, 6.539, -10.564], [-0.012, 4.36, -10.535], [3.782, 2.188, -10.553], [5.043, 0.015, -10.544], [-1.266, 2.187, -10.504], [5.02, 4.366, -10.502], [3.738, 6.521, -10.503], [2.504, 2.906, -10.148], [-0.003, 2.903, -10.051], [3.774, 0.734, -10.055], [1.256, 5.091, -10.075], [-1.265, 5.09, -10.045], [1.25, 0.721, -10.056], [5.031, 2.916, -10.032], [6.28, 0.737, -10.017], [3.768, 5.085, -9.991], [2.514, 2.908, -8.514], [0.014, 2.91, -8.478], [3.781, 0.725, -8.482], [1.265, 5.085, -8.491], [-1.26, 5.091, -8.478], [1.258, 0.717, -8.462], [5.032, 2.905, -8.48], [6.29, 0.728, -8.465], [3.778, 5.088, -8.458], [2.518, 1.455, -7.989], [1.268, 3.635, -7.98], [0.002, 5.812, -7.978], [-0.003, 1.455, -7.972], [-1.256, 3.633, -7.976], [5.034, 1.457, -7.964], [3.773, 3.632, -7.973], [-2.516, 5.809, -7.961], [2.516, 5.813, -7.964], [0.005, 1.449, -6.423], [0.008, 5.812, -6.427], [2.521, 1.455, -6.427], [1.262, 3.637, -6.429], [-2.516, 5.818, -6.42], [-1.254, 3.633, -6.428], [5.034, 1.459, -6.424], [3.78, 3.625, -6.427], [2.52, 5.816, -6.422], [-1.255, 2.18, -5.922], [-2.514, 4.362, -5.918], [1.261, 2.183, -5.919], [0.006, -0.001, -5.906], [2.521, -0.003, -5.918], [0.002, 4.36, -5.912], [5.037, 0.006, -5.917], [2.524, 4.357, -5.917], [3.776, 2.178, -5.909], [5.039, 4.356, -4.372], [-1.258, 2.182, -4.379], [1.26, 2.178, -4.373], [3.778, 6.545, -4.367], [2.518, 0.0, -4.371], [2.518, 4.363, -4.373], [0.003, 4.357, -4.367], [1.259, 6.552, -4.376], [3.778, 2.18, -4.37], [5.035, 2.903, -3.853], [3.778, 5.088, -3.856], [6.296, 0.73, -3.852], [0.002, 2.902, -3.856], [-1.257, 5.087, -3.856], [1.26, 0.729, -3.854], [2.519, 2.907, -3.859], [1.261, 5.097, -3.857], [3.775, 0.73, -3.854], [5.036, 2.907, -2.313], [3.777, 5.088, -2.313], [6.294, 0.727, -2.313], [0.0, 2.907, -2.313], [-1.259, 5.088, -2.313], [1.259, 0.727, -2.313], [2.518, 2.907, -2.313], [1.259, 5.088, -2.313], [3.777, 0.727, -2.313], [-1.259, 3.634, -1.799], [-2.518, 5.814, -1.799], [0.0, 1.454, -1.799], [1.259, 3.634, -1.799], [0.0, 5.814, -1.799], [2.518, 1.454, -1.799], [3.777, 3.634, -1.799], [2.518, 5.814, -1.799], [5.036, 1.454, -1.799], [-1.259, 3.634, -0.257], [-2.518, 5.814, -0.257], [0.0, 1.454, -0.257], [1.259, 3.634, -0.257], [0.0, 5.814, -0.257], [2.518, 1.454, -0.257], [3.777, 3.634, -0.257], [2.518, 5.814, -0.257], [5.036, 1.454, -0.257], [0.0, 4.361, 0.257], [-1.259, 6.541, 0.257], [1.259, 2.18, 0.257], [2.518, 4.361, 0.257], [1.259, 6.541, 0.257], [3.777, 2.18, 0.257], [5.036, 4.361, 0.257], [0.0, 0.0, 0.257], [-1.259, 2.18, 0.257], [0.0, 4.361, 1.799], [-1.259, 6.541, 1.799], [1.259, 2.18, 1.799], [2.518, 4.361, 1.799], [1.259, 6.541, 1.799], [3.777, 2.18, 1.799], [5.036, 4.361, 1.799], [0.0, 0.0, 1.799], [-1.259, 2.18, 1.799], [1.259, 5.088, 2.313], [3.777, 0.727, 2.313], [2.518, 2.907, 2.313], [3.777, 5.088, 2.313], [6.294, 0.727, 2.313], [5.036, 2.907, 2.313], [-1.259, 5.088, 2.313], [1.259, 0.727, 2.313], [0.0, 2.907, 2.313], [1.262, 5.091, 3.856], [3.781, 0.726, 3.856], [2.524, 2.907, 3.853], [3.775, 5.086, 3.853], [6.295, 0.728, 3.855], [5.038, 2.903, 3.854], [-1.257, 5.088, 3.86], [1.261, 0.725, 3.856], [0.002, 2.908, 3.858], [-0.001, 5.813, 4.357], [2.524, 5.816, 4.361], [3.784, 3.634, 4.361], [-2.522, 5.812, 4.366], [5.04, 1.458, 4.366], [1.263, 3.634, 4.366], [2.519, 1.454, 4.363], [-1.26, 3.631, 4.371], [0.0, 1.453, 4.372], [2.522, 5.814, 5.899], [3.781, 3.634, 5.902], [-0.001, 5.813, 5.898], [5.042, 1.455, 5.911], [1.261, 3.632, 5.917], [-2.515, 5.815, 5.916], [2.52, 1.453, 5.909], [-1.253, 3.636, 5.936], [0.003, 1.45, 5.925], [3.782, 2.183, 6.415], [5.035, -0.003, 6.391], [2.524, 4.361, 6.405], [-2.52, 4.363, 6.424], [0.006, 4.371, 6.414], [2.524, -0.002, 6.417], [7.55, -0.003, 6.432], [1.257, 2.176, 6.427], [-1.248, 2.176, 6.447], [5.032, -0.0, 7.926], [2.52, 4.345, 7.957], [3.782, 2.179, 7.968], [0.009, 4.36, 8.005], [2.528, -0.001, 7.985], [7.552, -0.003, 8.017], [5.037, 4.347, 7.997], [1.263, 2.18, 7.999], [-1.242, 2.185, 8.083], [1.292, 5.11, 8.446], [3.792, 0.731, 8.443], [2.525, 2.899, 8.447], [3.763, 5.068, 8.48], [1.27, 0.721, 8.475], [5.031, 2.895, 8.5], [-1.273, 5.091, 8.504], [6.258, 0.698, 8.507], [0.034, 2.936, 8.497], [0.109, 4.527, 10.173], [2.726, 5.761, 10.314], [4.977, 3.859, 10.39], [4.556, 0.996, 10.377], [1.762, 0.126, 10.419], [2.165, 2.859, 10.472], [-0.372, 6.272, 11.244], [-1.025, 3.464, 11.346], [1.14, 1.662, 11.394], [3.888, 2.536, 11.302], [-3.141, 5.464, 11.361], [1.716, 4.48, 11.38], [6.082, 0.704, 11.502], [0.496, 3.244, 12.527], [5.555, 2.242, 12.575], [0.201, 0.488, 12.58], [1.102, 6.059, 12.593], [-1.439, 5.096, 12.573], [2.803, 1.236, 12.539], [3.404, 4.113, 12.482], [2.256, 2.888, 13.618], [4.978, 3.843, 13.776], [2.79, 5.687, 13.754], [4.441, 1.046, 13.838], [0.107, 4.744, 13.855], [1.766, 0.09, 13.844], [-0.418, 1.971, 13.829], [-3.221, 5.36, 14.936], [-0.312, 6.376, 15.138], [1.389, 1.75, 15.021], [-0.895, 3.504, 15.189], [6.026, 0.718, 15.125], [3.705, 2.641, 14.964], [1.845, 4.296, 14.967], [3.401, 4.146, 16.217], [-1.504, 5.116, 16.163], [0.176, 0.424, 16.143], [5.454, 2.358, 16.193], [1.343, 5.944, 16.239], [2.845, 1.333, 16.298], [0.754, 3.185, 16.252], [1.645, -0.006, 17.412], [4.551, 1.041, 17.298], [2.456, 2.95, 17.506], [0.139, 4.788, 17.242], [-0.438, 1.934, 17.286], [4.964, 4.02, 17.458], [3.086, 5.647, 17.471], [-3.015, 5.419, 18.815], [-0.339, 6.334, 18.602], [1.251, 1.672, 18.584], [-0.864, 3.561, 18.574], [6.131, 0.718, 18.588], [4.005, 2.622, 18.67], [1.811, 4.464, 18.658]]}}], "notes_on_the_results": {"notes": ["the relaxation of cell 3 stopped before it had settled, so those values aren't a fully relaxed interface's", "the search could add or remove atoms at the chemical potentials given, as if from a reservoir, and the interface energy includes what that gained; had the two crystals been their only source, with pure elements left over, the same cells would give 4.34 J/m², or less if those elements reacted in turn"]}, "run_times": ["structure search with the learned potential PET-MAD, 3 runs (105 to 255 atoms): 551 to 1,436 s each on 16 vCPUs (AMD EPYC).", "r²SCAN relaxation in our DFT code, 3 runs (105 to 255 atoms): 197 to 572 s each on 16 vCPUs (AMD EPYC).", "r²SCAN single point in our DFT code (105 atoms): 413 s on 16 vCPUs (AMD EPYC).", "r²SCAN single point in our DFT code, 2 runs (239 to 255 atoms): 163 to 189 s each on 16 vCPUs (AMD EPYC)."]}